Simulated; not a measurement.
{"formula": "IrPdAl2", "space_group": "P4/mmm", "property": "relaxed structure and formation energy", "method": {"name": "r²SCAN", "program": "our DFT code", "known_error": "On alloys and other crystals with few anions or none in our tests, it missed measured formation enthalpies by 0.05 eV per atom and volumes by 1.5% on average. Its competing phases and elements may have used any of our builds. Put on one zero, their energies agreed within 0.13 meV per atom in nine of ten, but about one magnetic run in fifty ended in another state."}, "notes": ["A learned potential took the relaxation's first steps, and DFT finished it. No distortion of lower symmetry was looked for, except any that an order of spins or orbitals brings, so the crystal may be unstable against one.", "The values with spin–orbit coupling rest on a further run, with no atom moved. All the others leave it out. In our tests on six compounds, our DFT code and VASP differed by 0.01 eV per atom on average in the coupling's effect on the formation energy.", "The hull is built from a list of measured and predicted phases of these elements, in the same method. Most of those were relaxed by a learned potential and then loosely by DFT, which in a few left the potential's cell as it was.", "In our tests the cohesive energies of 22 transition metals missed by 0.4 eV per atom on average, and a compound carries its elements' errors in proportion.", "The states at the Fermi level are averaged over about 0.1 eV.", "The formation energy is relative to fcc Ir, fcc Pd (ferromagnetic in r²SCAN, unlike the real metal; the moments lower that metal by about 10 meV per Pd atom) and fcc Al.", "Our list of phases has no other structure of this formula, so none was compared."], "caution": "Some of these results are doubtful; see the notes after them.", "structure": {"cell": {"a": 4.336, "c": 2.938}, "sites": [["Ir", "1a", 0, 0, 0], ["Pd", "1c", 0.5, 0.5, 0], ["Al", "2e", 0, 0.5, 0.5]], "relaxed_in": "r²SCAN", "before_relaxation": {"source": "a calculated one from the Alexandria database", "space_group": "P4/mmm", "cell": {"a": 4.373, "c": 2.958}, "sites": [["Ir", "1a", 0, 0, 0], ["Pd", "1c", 0.5, 0.5, 0], ["Al", "2e", 0, 0.5, 0.5]]}}, "values": {"formation_energy_eV_per_atom": -0.932, "energy_above_hull_meV_per_atom": 50, "cohesive_energy_eV_per_atom": 5.53, "band_gap_eV": 0.0, "states_at_fermi_level_per_eV_per_atom": 0.3, "unenhanced_sommerfeld_coefficient_mJ_per_K2_per_mol_of_atoms": 0.72, "density_g_per_cm3": 10.6, "volume_Å3_per_atom": 13.81, "magnetic_order": "none", "formation_energy_with_spin_orbit_eV_per_atom": -0.916, "band_gap_with_spin_orbit_eV": 0.0, "states_at_fermi_level_with_spin_orbit_per_eV_per_atom": 0.3, "dimensions_of_bonding": 3, "is_polar": false, "nearest_neighbours_Å": {"Ir–Al": 2.62, "Pd–Al": 2.62}, "neighbours": {"Ir": "8 Al at 2.62 Å, 2 Ir at 2.94 Å and 4 Pd at 3.07 Å", "Pd": "8 Al at 2.62 Å, 2 Pd at 2.94 Å and 4 Ir at 3.07 Å", "Al": "4 Ir at 2.62 Å, 4 Pd at 2.62 Å and 6 Al (2 at 2.94 and 4 at 3.07 Å)"}, "lowest_mixture_of_other_formulas": [{"formula": "IrAl", "space_group": "Pm-3m", "share_of_atoms": 0.5, "formation_energy_eV_per_atom": -1.037, "structure_is_from": "the Materials Project"}, {"formula": "PdAl", "space_group": "P2_13", "share_of_atoms": 0.5, "formation_energy_eV_per_atom": -0.926, "structure_is_from": "the Materials Project"}], "energy_above_that_mixture_meV_per_atom": 50}, "notes_on_the_results": {"notes": ["In a separate calculation of its elastic constants at 0 K, a strain lowered the structure's energy, so it came out mechanically unstable. These values are for it undistorted.", "No lower state came from starting with parallel or opposed spins."]}, "run_times": {"relaxation_and_ground_state": ["The learned potential PET-MAD, first guess at the structure, which DFT may not use (4 atoms): 14 s on 4 vCPUs (Intel Xeon).", "Our DFT code, r²SCAN single point, 10 runs: from 4 s (4 atoms, 588 k-points, light settings) to 10 s (8 atoms, 288 k-points, spin-polarised, light settings) on 4 vCPUs, summing to 66 s.", "Our DFT code, r²SCAN relaxation (4 atoms, 648 k-points, 7 steps): 8 s on 4 vCPUs (AMD EPYC).", "Our DFT code, r²SCAN relaxation (4 atoms, 3,630 k-points, 5 steps): 9 s on 16 vCPUs (AMD EPYC).", "Our DFT code, r²SCAN single point with band energies (4 atoms, 784 k-points, bands at 354 k-points): 6 s on 4 vCPUs (Intel Xeon).", "Our DFT code, r²SCAN single point with density of states (4 atoms, 2,662 k-points): 11 s on 4 vCPUs (AMD EPYC).", "Our DFT code, r²SCAN+SOC single point with density of states (4 atoms, 2,662 k-points): 13 s on 16 vCPUs (AMD EPYC).", "Together these used 13 vCPU-minutes."]}}